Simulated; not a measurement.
{"formula": "Ba3GdInS6", "space_group": "R-3c", "property": "electric field gradients and quadrupole couplings", "method": {"name": "r²SCAN+rVV10", "program": "dft", "known_error": "In our tests on 74 crystals, none a known magnet or with a U, 83 quadrupole couplings lay typically 10% from the measured ones, but small ones can be far off, and in four salts with nearly degenerate d orbitals Fe's Mössbauer splittings were mostly 1.6 to 3 times too large."}, "notes": ["The gradients are for atoms at rest. Vzz is the tensor's principal value of largest size. A coupling is the size of eQVzz/h, for the isotope's tabulated quadrupole moment Q (Stone, IAEA, INDC(NDS)-0833, 2021).", "Spin–orbit coupling is left out, which can move the gradients at and beside Gd and In. In our tests it moved some heavy elements' by next to nothing, and Bi's in Bi₂Se₃ by over half.", "The gradient at Gd is less sure than the known error says: in our tests on three metals, Gd's was 0.4 to 1.6 times the measured one.", "The gradients are those of the magnetic state, whose order, uneven filling of the orbitals or slight distortion can give a site a gradient or an asymmetry that the structure's symmetry forbids. Where it makes a site's atoms differ, the largest is given. An NQR line leaves out the hyperfine field of that order, which would split it.", "The remaining notes are on the crystal's structure and ground state.", "The gap in r²SCAN+rVV10 is typically 20 to 30% too narrow, by our tests.", "r²SCAN+rVV10 can choose the wrong magnetic order, or give one to a crystal that really has none."], "caution": "The crystal's structure or ground state is in some doubt; see the notes after the results.", "structure": {"cell": {"a": 12.107, "c": 13.84}, "sites": [["Ba", "18e", 0.3805, 0, 0.25], ["Gd", "6a", 0, 0, 0.25], ["In", "6b", 0, 0, 0], ["S", "36f", 0.0274, 0.1841, 0.3836]], "relaxed_in": "r²SCAN+rVV10", "starting_structure": "a measured one from the Crystallography Open Database"}, "values": {"sites": {"Ba": {"Vzz_1e21_V_per_m2": 4.56, "asymmetry": 0.04, "isotope": "137Ba", "quadrupole_coupling_size_MHz": 26.0, "highest_NQR_line_MHz": 13.0}, "Gd": {"Vzz_1e21_V_per_m2": -13.9, "asymmetry": 0.0, "isotope": "155Gd", "quadrupole_coupling_size_MHz": 426, "highest_NQR_line_MHz": 213}, "In": {"Vzz_1e21_V_per_m2": -1.73, "asymmetry": 0.0, "Vzz_axis": "along c", "isotope": "115In", "quadrupole_coupling_size_MHz": 32.4, "highest_NQR_line_MHz": 5.39}, "S": {"Vzz_1e21_V_per_m2": 4.74, "asymmetry": 0.17, "isotope": "33S", "quadrupole_coupling_size_MHz": 7.95, "highest_NQR_line_MHz": 3.99}}}, "ground_state": {"method": "r²SCAN+rVV10", "program": "dft", "energy_above_hull_meV_per_atom": 0, "magnetic_order": "ferromagnetic", "kind_of_order_is_decided_in_this_method": false}, "notes_on_the_results": {"notes": ["By Löwdin's projections, In's p orbital along the axis of Vzz holds 0.56 electrons, and the two across it 0.54 each on average. These counts move charge from anions to cations, so they compare only between sites with like neighbours, and to about 0.03 electron. In our tests an imbalance of under 0.2 electron followed the gradient poorly.", "The remaining notes are on the crystal's structure and ground state.", "The magnetic order is undecided, since the lowest states are too close to rank with confidence."]}, "run_times": {"this_property": ["r²SCAN+rVV10 single point with electric field gradients (22 atoms, 80 k-points, spin-polarised): 42 s on 16 vCPUs (AMD EPYC).", "r²SCAN+rVV10 single point (22 atoms, 80 k-points, spin-polarised): 41 s on 16 vCPUs (AMD EPYC).", "Together these used 22 vCPU-minutes."]}}